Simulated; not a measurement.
{"formula": "Sr4CaO5", "space_group": "I4/m", "property": "refractive index and optical absorption", "method": {"name": "r²SCAN by independent particles, moved to HSE06's gap, without excitons, local fields, phonons or spin–orbit coupling", "program": "dft", "known_error": "In our tests on 54 crystals with direct gaps over 1.2 eV, it missed the refractive index measured below the gap by 3% on average, while Abbe numbers were about a quarter too high, and absorption near the edge was often only half the measured."}, "notes": ["The onsets rest on HSE06's gap, which is too narrow in such oxides, and leave out excitons, which lower a real edge and so take back some of that error: little of it in MgO, and more than all of it in cubic Li₂O.", "Coordinates of k are in the reciprocal axes of the conventional cell.", "The remaining notes are on the crystal's structure and ground state.", "The gap in r²SCAN is typically 20 to 30% too narrow, by our tests."], "values": {"refractive_index_at_long_wavelengths": 1.82, "electronic_permittivity": 3.33, "refractive_index_at_589_nm": 1.86, "refractive_index_at_589_nm_by_polarisation": {"across c": 1.86, "along c": 1.85}, "birefringence_at_long_wavelengths": 0.001, "birefringence_at_589_nm": 0.001, "abbe_number": 38, "onset_of_direct_absorption_at_1_per_μm_eV": 5.0, "onset_above_band_gap_eV": 0.11, "onset_of_direct_absorption_at_10_per_μm_eV": 5.33, "direct_absorption_at_589_nm_per_μm": 0, "efficiency_of_an_ideal_solar_cell_0.5_μm_thick_by_direct_absorption_percent": 0.0}, "structure": {"cell": {"a": 8.044, "c": 5.1}, "sites": [["Sr", "8h", 0.2021, 0.3995, 0], ["Ca", "2a", 0, 0, 0], ["O", "2b", 0, 0, 0.5], ["O", "8h", 0.0952, 0.7103, 0]], "relaxed_in": "r²SCAN", "starting_structure": "a calculated one from the Alexandria database"}, "ground_state": {"method": "r²SCAN", "program": "dft", "energy_above_hull_meV_per_atom": 20, "magnetic_order": "none"}, "notes_on_the_results": {"notes": ["Every transition is moved up by 1.03 eV, which makes the least direct gap 4.98 eV, as in HSE06. The band gap in HSE06 is 4.88 eV, and without phonons nothing is absorbed between the two.", "The transition across r²SCAN's least direct gap, at the zone-boundary point k = (0.5, 0.5, 0), is allowed: its Kane energy 2|p|²/m is 2.0 eV, as a mean over polarisations (1.5 across c and 3.0 along c). That is summed over the 2 transitions within about 0.03 eV of the lowest.", "The polarisations' onsets lie close together: their spread, from where one reaches 1 per μm to where all do, is 0.01 eV.", "Up to 12 eV, the mean ε₂, smoothed, has peaks of 3.7 at 9.5 eV and 4.7 at 11.0 eV."]}, "run_times": {"this_property": ["HSE06 single point with band energies (10 atoms, 45 k-points, bands at 2 k-points): 24 s on 16 vCPUs (Intel Xeon).", "r²SCAN single point with independent-particle optics, 2 runs (10 atoms, 96 k-points): 5 s (1 k-point for the optics, 45 empty bands) and 81 s (60 empty bands) on 4 vCPUs (AMD EPYC).", "Together these used 12 vCPU-minutes."]}}